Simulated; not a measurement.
{"formula": "CoAs2", "space_group": "P2_1/c", "property": "point defect", "of": {"defect": "P on As's site", "site": ["As", "4e", 0.1571, 0.1344, 0.8259]}, "method": {"name": "r²SCAN supercell at one k-point, searched from several starting structures in PBEsol, corrected for its size, and set against HSE06's band edges", "program": "VASP 6.6.1, with our DFT code for the band edges and the permittivity, and pydefect 0.10.1 for the correction", "known_error": "This sort of defect wasn't checked systematically, but donors' levels deeper than 0.1 eV were 0.4 eV from measured ones on average, and anion vacancies' 0.6 eV; formation energies were 0.5 eV off for Schottky and Frenkel pairs, nearly all in halides, and a like calculation of neutral oxygen vacancies was 0.8 eV off."}, "notes": ["Aligned by the mean electrostatic potential, HSE06's valence-band top lies 0.24 eV below r²SCAN's, and its conduction-band bottom 0.18 eV below r²SCAN's, whose gap is 0.22 eV with the supercell's settings. Unless it is said below, a deep level stays put while those edges move, so its depth changes by that edge's shift.", "An electron that might trap itself beside it wasn't sought. Only the nearest neighbours are listed, so longer bonds may be left out. HSE06 may make the gap of a non-magnetic compound of Co far too wide, as it does pyrite's by over 1 eV, so levels may lie nearer one edge or both than is given. The edges' error also passes into the formation energies of charged states, and of those with a shallow or localised carrier."], "caution": "Some of these results are doubtful; see the notes after them.", "structure": {"cell": {"a": 5.886, "b": 5.847, "c": 5.937, "beta": 115.78}, "sites": [["Co", "4e", 0.2286, 0.0012, 0.2157], ["As", "4e", 0.1571, 0.1344, 0.8259], ["As", "4e", 0.3459, 0.6324, 0.1335]], "relaxed_in": "r²SCAN", "starting_structure": "a measured one from the Crystallography Open Database"}, "values": {"host_band_gap_eV": 0.28, "stable_charges": [0], "transition_levels": [], "formation_energy_with_fermi_level_at_valence_band_top_eV": {"0": 0.31}, "formation_energy_with_fermi_level_in_mid_gap_eV": 0.31, "growth_for_these_energies": {"favours_the_defect": "most", "chemical_potentials_from_elements_at_0_K_eV": {"P": -0.93, "As": -0.31}, "in_equilibrium_with": ["solid CoAs₃ from the Materials Project", "solid Co₂P (structure by analogy)"]}}, "ground_state": {"method": "r²SCAN", "program": "our DFT code", "energy_above_hull_meV_per_atom": 0, "magnetic_order": "none"}, "notes_on_the_results": {"notes": ["Charges from +2 to −2 were calculated, in a supercell of 72 atoms whose images lie 10.7 Å apart. There, at one mean-value k-point, away from Γ, VASP relaxed 14 defect structures with PBEsol, and then, with r²SCAN, the best at each charge that the defect held. A relaxation stops, often at its first step in the second functional, once it is predicted to gain under 4 meV more in the first or 8 meV in the second, and that gain is counted. One that runs out of steps may have up to 50 meV left. The size correction (after Kumagai and Oba) uses a static permittivity of 32 to 39 by axis, from our DFT code's perturbation theory with r²SCAN. That functional gives this crystal a direct gap of only 0.30 eV, so the permittivity is a rough one, from a coarse k-mesh that avoids the points of high symmetry. Of two sites it is on the one that is lowest at a charge of 0, by 0.21 eV in PBEsol. Its other charges were started only there, and on another site its levels may differ.", "The defect is neutral at every Fermi level, with no level in the gap.", "At a charge of 0, it has 3 Co at 2.21 to 2.25 Å and 1 As at 2.40 Å, where As had 3 Co at 2.31 Å and 1 As at 2.47 Å.", "The remaining notes are on the crystal's structure and ground state.", "In r²SCAN, a gap as narrow as this crystal's is often half the real one, or less."]}, "run_times": {"this_property": ["Our DFT code, r²SCAN single point (12 atoms, 48 k-points): 10 s on 4 vCPUs (AMD EPYC).", "Our DFT code, HSE06 single point with band energies, 2 runs (12 atoms, 96 k-points): 3.5 min (bands at 5 k-points) and 4.3 min (bands at 7 k-points) on 16 vCPUs (AMD EPYC).", "Our DFT code, r²SCAN single point with band energies (12 atoms, 5×5×5 k-mesh, bands at 4 k-points): 11 s on 4 vCPUs (AMD EPYC).", "Our DFT code, r²SCAN DFPT permittivity and Born charges with their ground state (12 atoms, 48 k-points): 5.2 min on 16 vCPUs (AMD EPYC).", "Our DFT code, r²SCAN DFPT Γ-point phonons with their ground state (12 atoms, 48 k-points): 21 min on 16 vCPUs (AMD EPYC).", "pydefect, finite-size charge corrections, 12 runs: 2 to 3 s each on 4 vCPUs (Intel Xeon), summing to 25 s.", "Its runs, timed or not, include those on the perfect crystal, and any on an element, but not those behind its hull of competing phases."]}}